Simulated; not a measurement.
{"reaction": "AlCl3(NCMe) → AlCl3 + MeCN", "what": "Loss of NCMe from (acetonitrile)trichloroaluminium as a neutral molecule, in the gas", "ligands": {"NCMe": "acetonitrile"}, "about": "Each species is calculated as one uncharged molecule in vacuum, in its lowest form found, whatever its form in a real solid, liquid or vapour. Molecules are chosen to fill series, and some have never been made.", "series": ["Loss of NCMe from MCl3(NCMe) as a neutral molecule, in the gas", "Loss of L from AlCl3L as a neutral molecule, in the gas", "Loss of NCMe from Al(NCMe)Z3 as a neutral molecule, in the gas"], "method": {"program": "The DFT code, in Gaussian basis sets, with all electrons and scalar relativity (X2C).", "structures": "Shapes, conformers and spins were searched with the learned potential OrbMol-v2. The lowest few of each spin were then relaxed in PBE0-D3(BJ), which also gave the harmonic vibrations. That used x2c-TZVPPall on C and H, and the energies' basis on other atoms.", "energies": "Single points on those structures, each with a search for lower electronic states, in x2c-TZVPPall (quadruple zeta from K on) with added diffuse functions, and with no counterpoise correction. Open shells are unrestricted, and so is a singlet where that lowers it. Each species has the spin that is lowest in ωB97M-V, which is the main method. ωB97M(2) is a double hybrid.", "CCSD(T)": "On restricted Hartree–Fock orbitals, in x2c-TZVPPall, plus MP2's change on going to x2c-QZVPPall with added diffuse functions. Hf to Hg instead have cc-pwCVTZ-PP and cc-pwCVQZ-PP, with core potentials. The valence is correlated, with any shells just under it, and the rest is frozen. It isn't extrapolated to a complete basis.", "thermal_terms": "An ideal gas at 1 bar, of rigid rotors with PBE0-D3(BJ)'s unscaled harmonic vibrations. The entropy of modes under about 100 cm⁻¹ is damped by Grimme's formula. Only one conformer counts, so entropies and free energies of floppy molecules are rough. All the methods share these terms, and the spin–orbit shift.", "charges_and_bond_orders": "Intrinsic charges and spin populations come from the DFT code's own form of intrinsic atomic orbitals, and bond orders are Wiberg–Mayer indices in similar orbitals.", "spin_orbit_coupling": "Only degenerate radicals' first-order lowering is counted, from their PBE0 orbitals, or for a free atom from the DFT code's built-in PBE atom."}, "check_against_measurements": "On 25 measured binding enthalpies of neutral ligands (mostly CO on transition metals, and amines and ethers on group 13), ωB97M-V is off by a mean of 13 kJ/mol (12%), and misses the marks that were set beforehand. Its changes between like molecules are 52% off, and 23 of the 27 clear ones have the right sign. The other methods' mean errors are PBE0-D3(BJ) 14% (a miss), r²SCAN-D4 17% (a miss), ωB97M(2) 27% (a miss), CCSD(T) 9.9% on 18. CCSD(T)'s leaves out 2 cases with a free Cu atom or opposed spins, withheld by a rule made after this check showed that such values can be far off.", "check_of_the_search": "Of 139 random reactions that were searched again, with 2.5 times the effort and other random starts, 0 of 263 species and 2 of 32 saddles came out over 4 kJ/mol lower. The largest fall in a barrier was 41 kJ/mol (13%). The reaction enthalpies moved by a mean of 0.1 kJ/mol (0.04%). That leaves out 1 whose repeat hadn't ended.", "products_less_reactants": {"enthalpy_at_298_K_kJ_per_mol": {"ωB97M-V": 116.8, "PBE0-D3(BJ)": 121.1, "r²SCAN-D4": 122.8, "ωB97M(2)": 117.3, "CCSD(T)": 115.8}, "agreement": "The 5 values agree on its sign. They span 7 kJ/mol, or 6% of ωB97M-V's.", "its_parts_kJ_per_mol": {"ωB97M-V electronic energy": 122.9, "spin–orbit shift": 0.0, "PBE0-D3(BJ) zero-point energy": -5.2, "heating to 298 K": -0.9}, "PBE0-D3(BJ)_entropy_at_298_K_J_per_mol_K": 140, "ωB97M-V_Gibbs_energy_at_1_bar_kJ_per_mol": {"298 K": 75, "500 K": 44, "700 K": 13}, "D3(BJ)_dispersion's_part_of_PBE0's_value_kJ_per_mol": 9.1}, "the_broken_bond_in_PBE0-D3(BJ)": {"ligand": "NCMe", "distances_Å": {"Al–N": 1.969}, "bond_order": 0.43, "relaxed_force_constant_N_per_m": 134, "ligand's_intrinsic_charge_e": 0.26, "ligand's_Bader_charge_e": 0.02, "electronic_energy_to_part_the_unrelaxed_fragments_kJ_per_mol": 157, "their_relaxation_afterwards_kJ_per_mol": {"the rest": -30, "the ligand": -1}}, "ceilings_on_the_rate": {"method": "A rough ceiling, as no path was searched: the equilibrium constant, times the rate at which the two products would rejoin if every collision of hard spheres 5 Å across did so, and at most kT/h. A barrier to rejoining, a change of spin or the need to line up makes the real rate lower, perhaps by powers of ten. It's the forward rate alone, in the high-pressure limit, so a small molecule at a reactor's pressure can be far slower, and a surface far faster. The rates aren't checked against measurements, and an error of 10 kJ/mol changes one 8-fold at 300 °C. The methods share their entropies, whose error can be tenfold too, and isn't in the spread.", "200 °C": {"log10_of_the_rate_per_s": {"ωB97M-V": 4.5, "PBE0-D3(BJ)": 4.1, "r²SCAN-D4": 3.9, "ωB97M(2)": 4.5, "CCSD(T)": 4.6}, "spread_across_methods_in_powers_of_ten": 0.8, "in_ωB97M-V": {"set_by": "the products' parting", "ΔH_kJ_per_mol": 114, "log10_of_the_prefactor_of_exp(−ΔH/RT)_per_s": 17.1}}, "300 °C": {"log10_of_the_rate_per_s": {"ωB97M-V": 6.8, "PBE0-D3(BJ)": 6.4, "r²SCAN-D4": 6.3, "ωB97M(2)": 6.8, "CCSD(T)": 6.9}, "spread_across_methods_in_powers_of_ten": 0.6, "in_ωB97M-V": {"set_by": "the products' parting", "ΔH_kJ_per_mol": 113, "log10_of_the_prefactor_of_exp(−ΔH/RT)_per_s": 17.1}}, "400 °C": {"log10_of_the_rate_per_s": {"ωB97M-V": 8.4, "PBE0-D3(BJ)": 8.1, "r²SCAN-D4": 7.9, "ωB97M(2)": 8.4, "CCSD(T)": 8.5}, "spread_across_methods_in_powers_of_ten": 0.5, "in_ωB97M-V": {"set_by": "the products' parting", "ΔH_kJ_per_mol": 111, "log10_of_the_prefactor_of_exp(−ΔH/RT)_per_s": 17.0}}}, "species": [{"species": "AlCl3(NCMe)", "name": "(acetonitrile)trichloroaluminium", "formula": "C2H3AlCl3N", "spin": "singlet", "starts_relaxed": {"by the learned potential": 40, "by DFT, until clearly higher": 1}, "in_PBE0-D3(BJ)": {"bonds_to_the_centre": [{"ligand": "Cl", "count": 3, "distances_Å": {"Al–Cl": 2.107}, "bond_order": 0.85, "relaxed_force_constant_N_per_m": 238, "ligand's_intrinsic_charge_e": -0.41}, {"ligand": "NCMe", "count": 1, "distances_Å": {"Al–N": 1.969}, "bond_order": 0.43, "relaxed_force_constant_N_per_m": 134, "ligand's_intrinsic_charge_e": 0.26}], "angles_degrees": {"Cl–Al–Cl": [116], "Cl–Al–N": [101, 102]}, "centre's_charge_e": {"intrinsic": 0.98, "Bader": 2.46}, "dipole_moment_D": 9.94, "highest_filled_level_eV": -8.2, "orbital_gap_eV": 6.69, "zero_point_energy_kJ_per_mol": 137.0, "entropy_at_298_K_J_per_mol_K": 415, "strongest_harmonic_infrared_bands_[cm⁻¹,km/mol]": [[163, 23], [414, 92], [568, 344], [1450, 29], [2454, 140]], "atoms_Å": "Al 0.000 0.000 0.000; Cl 0.116 -1.504 1.471; Cl -1.766 1.148 -0.018; Cl 1.786 1.039 -0.413; C -0.487 -2.483 -3.780; C -0.335 -1.698 -2.585; N -0.212 -1.074 -1.637; H -0.428 -3.543 -3.528; H 0.307 -2.232 -4.484; H -1.456 -2.271 -4.233"}}, {"species": "AlCl3", "name": "aluminium trichloride", "formula": "AlCl3", "spin": "singlet", "starts_relaxed": {"by the learned potential": 16, "by DFT, until clearly higher": 3}, "in_PBE0-D3(BJ)": {"bonds_to_the_centre": [{"ligand": "Cl", "count": 3, "distances_Å": {"Al–Cl": 2.068}, "bond_order": 0.96, "relaxed_force_constant_N_per_m": 283, "ligand's_intrinsic_charge_e": -0.35}], "angles_degrees": {"Cl–Al–Cl": [120]}, "centre's_charge_e": {"intrinsic": 1.05, "Bader": 2.4}, "dipole_moment_D": 0.0, "highest_filled_level_eV": -9.4, "orbital_gap_eV": 7.9, "zero_point_energy_kJ_per_mol": 12.7, "entropy_at_298_K_J_per_mol_K": 313, "strongest_harmonic_infrared_bands_[cm⁻¹,km/mol]": [[143, 14], [202, 31], [624, 345]], "atoms_Å": "Al 0.000 0.000 0.000; Cl 0.428 1.221 -1.613; Cl 1.444 -0.356 1.436; Cl -1.870 -0.864 0.178"}}, {"species": "MeCN", "name": "acetonitrile", "formula": "C2H3N", "smiles": "CC#N", "spin": "singlet"}], "run_times": ["search over shapes, conformers and spins, with the learned potential OrbMol-v2, 3 runs (4 to 10 atoms): 12 to 36 s each on 4 vCPUs (AMD EPYC, Intel Xeon).", "PBE0-D3(BJ) relaxations and vibrations, in the DFT code, 3 runs (4 to 10 atoms): 22 to 150 s each on 4 vCPUs (AMD EPYC).", "single points in four functionals, with PBE0's charges and bond orders, in the DFT code, 3 runs (4 to 10 atoms): 14 to 80 s each on 4 vCPUs (AMD EPYC).", "CCSD(T) in a triple-zeta basis, and MP2 in a quadruple-zeta one, in the DFT code (10 atoms): 57 s on 16 vCPUs (AMD EPYC).", "CCSD(T) in a triple-zeta basis, and MP2 in a quadruple-zeta one, in the DFT code (4 atoms): 6 s on 8 vCPUs (AMD EPYC).", "CCSD(T) in a triple-zeta basis, and MP2 in a quadruple-zeta one, in the DFT code (6 atoms): 6 s on 4 vCPUs (AMD EPYC).", "PBE0-D3(BJ) single points of the two unrelaxed fragments, in the DFT code (4 atoms): 8 s on 4 vCPUs (AMD EPYC)."]}